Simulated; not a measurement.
{"material": "amorphous Be₀.₅Si₀.₅O₁.₀₉N₀.₂₇ on Ge", "family": "amorphous insulators on silicon, germanium and other cubic channels", "design": {"channel": "Ge", "host": "Si", "guest": "Be", "share": 0.5, "nitrogen": 0.2}, "what": "one periodic stack of amorphous Be₀.₅Si₀.₅O₁.₀₉N₀.₂₇ and Ge(001), with two interfaces", "formula": "Be35Ge88N22O88Si35", "method": "A stack is periodic, with two abrupt interfaces on Ge(001), and has no native oxide, interlayer, hydrogen or fixed charge. The insulator has just enough extra anions to take the electrons of the faces' cut bonds. The insulator was melted and quenched between the faces by the learned potential PET-MAD, with every mass set to 25 u, under restraints that keep the channel whole, its back bonds free of anions, the anions apart and the film unpolarised. Then r²SCAN relaxed it for up to about eight steps at one k-point, with the channel's inner planes held, and lined up the two sides by the potentials at their atoms. The insulator's edges are medians over 6 cells of the glass alone, which PET-MAD quenched and r²SCAN relaxed. They are from PBE0 with 1/ε∞ of exact exchange, in one snapshot of PET-MAD's zero-point and 300 K vibrations. The channel's edges are HSE06's at r²SCAN's lattice, with the valence edge raised as spin–orbit coupling raises r²SCAN's. The code is our DFT code, but for the channel's lattice and spin–orbit shift and the glass's ε∞, which are VASP's.", "check_against_measurements": {"summary": "This method failed its check, against internal photoemission from one group on 12 channels and photoemission from seven groups on silicon. Between channels, a change in the insulator's conduction edge over the channel's valence edge was 0.68 eV off (root mean square), where 0.5 was allowed and predicting no change gives 0.70. A change of insulator was 0.69 eV off for electrons, against 0.64, and 0.87 for holes, against 0.92. Without silica, both were about twice as far off as predicting no change. Against internal photoemission, the conduction edges of insulators other than silica lay 0.5 eV too low on silicon, on average, and 0.5 eV too high on germanium. Barriers for holes were 0.7 eV too high on average, and Al₂O₃'s and HfO₂'s on silicon 0.9 to 2.3 eV too high. Nine of the alloy channels weren't compared, SiGe among them. The channel's gap, which the barrier for electrons subtracts, is unchecked, as are the density, the permittivity and the bonds.", "properties": {}}, "caveats": ["The potential feels no long-range field, and it sets where the ions near the interface end up, and so the interface's dipole. Melting eight pairs again in r²SCAN moved their mean barriers by up to 0.7 eV, and the standard errors leave that out.", "A stack has a gap if r²SCAN gives it over 0.3 eV at its one k-point. The others are averaged in, and the mean is unsound if they are the majority.", "By our own rule, a cell is partly crystallised if its cations' strongest Bragg peak is over half a perfect crystal's. Glassy ones have 0.15 to 0.4 of it, and some lie between.", "The hybrid's gaps of these glasses can miss those of real films by about 2 eV either way. Silica's is 9.9 eV against a measured 8.9 (Afanas'ev and Stesmans, 2000)."], "this_stack": {"electron_barrier_ev": null, "hole_barrier_ev": null, "r2scan_gap_at_one_k_point_ev": 0.076}, "mean_of_all_stacks": {"electron_barrier_ev": null, "hole_barrier_ev": null, "percent_with_a_gap": 30.0}, "partly_crystallised": false, "strongest_bragg_peak_of_the_cations": 0.149, "mean_atom_of_the_channel_faces": {"bonds_to_insulator_anions": 1.75, "bonds_to_insulator_cations": 0.062, "bonds_along_the_face": 0.125, "share_with_under_four_bonds": 0.188}, "largest_force_left_ev_angstrom": 0.185, "quench_ps": 13.8, "structure_from_learned_potential": {"lattice_angstrom": [[11.361, 0.0, 0.0], [0.0, 11.361, 0.0], [0.0, 0.0, 32.727]], "sites_fractional": [["Ge", 0.0207, 0.019, 0.4427], ["Ge", 0.2207, 0.2362, 0.434], ["Ge", 0.0073, 0.5336, 0.43], ["Ge", 0.2267, 0.7261, 0.4306], ["Ge", 0.5357, 0.0224, 0.4276], ["Ge", 0.7247, 0.234, 0.4482], ["Ge", 0.4948, 0.5198, 0.4351], ["Ge", 0.7331, 0.739, 0.4419], ["Ge", 0.1123, 0.3766, 0.3907], ["Ge", 0.373, 0.1279, 0.3937], ["Ge", 0.1192, 0.879, 0.3933], ["Ge", 0.3687, 0.6234, 0.3864], ["Ge", 0.6171, 0.3671, 0.3973], ["Ge", 0.8697, 0.1299, 0.3995], ["Ge", 0.6253, 0.8605, 0.3901], ["Ge", 0.8609, 0.6384, 0.3895], ["Ge", 0.9917, 0.2458, 0.3493], ["Ge", 0.2511, 0.9982, 0.3496], ["Ge", 0.9973, 0.7541, 0.3478], ["Ge", 0.2446, 0.4916, 0.3465], ["Ge", 0.4983, 0.2514, 0.3488], ["Ge", 0.7519, 0.0009, 0.3507], ["Ge", 0.4957, 0.7488, 0.3456], ["Ge", 0.7446, 0.4941, 0.3501], ["Ge", 0.125, 0.125, 0.3037], ["Ge", 0.375, 0.375, 0.3037], ["Ge", 0.125, 0.625, 0.3037], ["Ge", 0.375, 0.875, 0.3037], ["Ge", 0.625, 0.125, 0.3037], ["Ge", 0.875, 0.375, 0.3037], ["Ge", 0.625, 0.625, 0.3037], ["Ge", 0.875, 0.875, 0.3037], ["Ge", 0.0, 0.0, 0.2604], ["Ge", 0.25, 0.25, 0.2604], ["Ge", 0.0, 0.5, 0.2604], ["Ge", 0.25, 0.75, 0.2604], ["Ge", 0.5, 0.0, 0.2604], ["Ge", 0.75, 0.25, 0.2604], ["Ge", 0.5, 0.5, 0.2604], ["Ge", 0.75, 0.75, 0.2604], ["Ge", 0.125, 0.375, 0.217], ["Ge", 0.375, 0.125, 0.217], ["Ge", 0.125, 0.875, 0.217], ["Ge", 0.375, 0.625, 0.217], ["Ge", 0.625, 0.375, 0.217], ["Ge", 0.875, 0.125, 0.217], ["Ge", 0.625, 0.875, 0.217], ["Ge", 0.875, 0.625, 0.217], ["Ge", 0.0, 0.25, 0.1736], ["Ge", 0.25, 0.0, 0.1736], ["Ge", 0.0, 0.75, 0.1736], ["Ge", 0.25, 0.5, 0.1736], ["Ge", 0.5, 0.25, 0.1736], ["Ge", 0.75, 0.0, 0.1736], ["Ge", 0.5, 0.75, 0.1736], ["Ge", 0.75, 0.5, 0.1736], ["Ge", 0.125, 0.125, 0.1302], ["Ge", 0.375, 0.375, 0.1302], ["Ge", 0.125, 0.625, 0.1302], ["Ge", 0.375, 0.875, 0.1302], ["Ge", 0.625, 0.125, 0.1302], ["Ge", 0.875, 0.375, 0.1302], ["Ge", 0.625, 0.625, 0.1302], ["Ge", 0.875, 0.875, 0.1302], ["Ge", 0.9995, 0.0091, 0.0845], ["Ge", 0.2456, 0.246, 0.0856], ["Ge", 0.0115, 0.4914, 0.0885], ["Ge", 0.2494, 0.7558, 0.0866], ["Ge", 0.5063, 0.9962, 0.0876], ["Ge", 0.7452, 0.2572, 0.0835], ["Ge", 0.5042, 0.4995, 0.0893], ["Ge", 0.7575, 0.7455, 0.0886], ["Ge", 0.1237, 0.3724, 0.0395], ["Ge", 0.3898, 0.1323, 0.0452], ["Ge", 0.153, 0.9094, 0.043], ["Ge", 0.3767, 0.6193, 0.0491], ["Ge", 0.6339, 0.4055, 0.039], ["Ge", 0.8691, 0.1312, 0.0398], ["Ge", 0.6317, 0.8639, 0.0467], ["Ge", 0.9037, 0.6343, 0.0503], ["Ge", 0.9574, 0.2895, 0.9949], ["Ge", 0.3287, 0.9844, 0.994], ["Ge", 0.042, 0.7566, 0.0115], ["Ge", 0.3014, 0.4593, 0.0064], ["Ge", 0.4594, 0.3045, 0.0061], ["Ge", 0.7281, 0.0026, 0.0013], ["Ge", 0.5, 0.7416, 0.0045], ["Ge", 0.7906, 0.5416, 0.9979], ["N", 0.221, 0.2908, 0.8229], ["O", 0.5248, 0.7023, 0.5183], ["Be", 0.6339, 0.328, 0.6713], ["O", 0.9492, 0.0324, 0.7577], ["Be", 0.0464, 0.4934, 0.9012], ["Si", 0.1129, 0.7113, 0.6778], ["O", 0.0182, 0.2457, 0.9495], ["N", 0.838, 0.3959, 0.9761], ["Be", 0.5614, 0.8014, 0.5532], ["O", 0.2494, 0.266, 0.9441], ["Si", 0.0775, 0.8885, 0.6086], ["N", 0.7391, 0.5635, 0.5242], ["O", 0.4276, 0.8465, 0.8966], ["Si", 0.6703, 0.0062, 0.5637], ["O", 0.3579, 0.4646, 0.8002], ["O", 0.1193, 0.3559, 0.6863], ["O", 0.0231, 0.4515, 0.6168], ["Be", 0.4449, 0.5647, 0.7836], ["Be", 0.1281, 0.2931, 0.9289], ["Be", 0.4394, 0.0289, 0.7813], ["Si", 0.2389, 0.0863, 0.6365], ["Si", 0.5878, 0.9274, 0.7117], ["N", 0.6548, 0.6004, 0.687], ["O", 0.896, 0.811, 0.7662], ["O", 0.6573, 0.4727, 0.9306], ["Be", 0.4134, 0.7943, 0.8046], ["Be", 0.448, 0.5822, 0.6199], ["O", 0.6661, 0.8134, 0.7304], ["Be", 0.67, 0.7408, 0.6854], ["O", 0.6037, 0.1331, 0.566], ["O", 0.1641, 0.6707, 0.996], ["O", 0.2002, 0.8358, 0.5908], ["O", 0.6472, 0.6616, 0.8828], ["N", 0.5226, 0.6773, 0.9539], ["Si", 0.5268, 0.535, 0.6944], ["Si", 0.7903, 0.6848, 0.5515], ["Si", 0.7625, 0.9563, 0.9024], ["Be", 0.293, 0.3509, 0.7842], ["Si", 0.7836, 0.3492, 0.7386], ["O", 0.421, 0.5904, 0.6682], ["O", 0.4995, 0.304, 0.496], ["Be", 0.441, 0.9023, 0.6352], ["Be", 0.7525, 0.7821, 0.766], ["Be", 0.8798, 0.7045, 0.6412], ["O", 0.6937, 0.0023, 0.6888], ["N", 0.726, 0.6822, 0.7999], ["Be", 0.4464, 0.4483, 0.8414], ["O", 0.9831, 0.1757, 0.8292], ["O", 0.9761, 0.1432, 0.69], ["Si", 0.221, 0.934, 0.8151], ["Si", 0.352, 0.1843, 0.9284], ["O", 0.6692, 0.963, 0.6103], ["Si", 0.9072, 0.9111, 0.5293], ["Be", 0.4302, 0.3839, 0.7255], ["O", 0.4464, 0.2705, 0.608], ["O", 0.8841, 0.594, 0.6686], ["Be", 0.2993, 0.6522, 0.6576], ["O", 0.5201, 0.9967, 0.7462], ["O", 0.6598, 0.3218, 0.7655], ["O", 0.9874, 0.9036, 0.5707], ["O", 0.5565, 0.5345, 0.6036], ["O", 0.4253, 0.1377, 0.8094], ["Si", 0.9764, 0.1605, 0.7378], ["Si", 0.9788, 0.9187, 0.784], ["O", 0.5352, 0.7959, 0.8296], ["Be", 0.4744, 0.2112, 0.8446], ["Si", 0.7525, 0.9381, 0.6493], ["O", 0.16, 0.5767, 0.6628], ["O", 0.3233, 0.0512, 0.9449], ["O", 0.8805, 0.9881, 0.641], ["Si", 0.8407, 0.7931, 0.9451], ["O", 0.3485, 0.9988, 0.6364], ["O", 0.2528, 0.4021, 0.6227], ["Be", 0.8016, 0.301, 0.636], ["N", 0.7636, 0.9255, 0.9553], ["O", 0.1208, 0.3819, 0.8928], ["Si", 0.3173, 0.76, 0.5808], ["Be", 0.618, 0.3221, 0.5165], ["O", 0.477, 0.5162, 0.7406], ["O", 0.1125, 0.2008, 0.7488], ["O", 0.6591, 0.2496, 0.634], ["N", 0.3584, 0.7544, 0.4579], ["O", 0.2376, 0.1594, 0.6796], ["Be", 0.7803, 0.2096, 0.8829], ["O", 0.0782, 0.5903, 0.9288], ["N", 0.6473, 0.0863, 0.4599], ["O", 0.3026, 0.7056, 0.5352], ["O", 0.0508, 0.7013, 0.7206], ["O", 0.1182, 0.8895, 0.7833], ["N", 0.3137, 0.3212, 0.7374], ["O", 0.443, 0.8292, 0.5892], ["O", 0.9867, 0.9477, 0.4891], ["Si", 0.5787, 0.2477, 0.5931], ["Be", 0.9741, 0.6967, 0.7562], ["O", 0.9025, 0.2138, 0.6221], ["Si", 0.199, 0.6299, 0.9489], ["Si", 0.8041, 0.5579, 0.7902], ["Si", 0.3934, 0.6707, 0.4992], ["O", 0.9525, 0.5961, 0.7915], ["Be", 0.2779, 0.5806, 0.8086], ["O", 0.3847, 0.1794, 0.8802], ["Be", 0.6567, 0.4689, 0.5867], ["Si", 0.6414, 0.621, 0.9304], ["O", 0.2737, 0.7308, 0.9258], ["O", 0.198, 0.0745, 0.8222], ["O", 0.9219, 0.4353, 0.5451], ["Be", 0.9378, 0.8265, 0.86], ["Si", 0.7545, 0.3671, 0.933], ["O", 0.9396, 0.9442, 0.8317], ["Si", 0.1349, 0.4415, 0.6472], ["O", 0.2416, 0.7664, 0.6752], ["O", 0.5456, 0.3292, 0.8388], ["Si", 0.2028, 0.2604, 0.7125], ["O", 0.3502, 0.434, 0.8745], ["O", 0.7859, 0.4288, 0.6094], ["O", 0.9535, 0.5248, 0.8674], ["N", 0.8443, 0.8312, 0.8949], ["O", 0.3248, 0.3662, 0.5485], ["Be", 0.3004, 0.1663, 0.8321], ["N", 0.7672, 0.4506, 0.8237], ["O", 0.2753, 0.3211, 0.474], ["N", 0.4117, 0.5199, 0.4857], ["N", 0.7697, 0.6586, 0.9573], ["O", 0.8728, 0.7706, 0.5232], ["Be", 0.9309, 0.068, 0.8518], ["N", 0.7436, 0.3284, 0.4925], ["N", 0.0976, 0.0253, 0.6305], ["O", 0.752, 0.2228, 0.8333], ["O", 0.5238, 0.8607, 0.673], ["O", 0.8372, 0.0787, 0.8875], ["O", 0.6338, 0.9633, 0.8826], ["Si", 0.9067, 0.4843, 0.5914], ["Be", 0.2964, 0.8197, 0.8898], ["Si", 0.9657, 0.1032, 0.6429], ["O", 0.5858, 0.9338, 0.5304], ["O", 0.2425, 0.1833, 0.5984], ["O", 0.9677, 0.8004, 0.9674], ["O", 0.8781, 0.6325, 0.5901], ["Be", 0.1178, 0.1919, 0.8133], ["O", 0.6178, 0.1052, 0.9899], ["Be", 0.5347, 0.8771, 0.8719], ["Si", 0.782, 0.5228, 0.6918], ["Si", 0.3146, 0.3049, 0.5933], ["O", 0.2203, 0.865, 0.8569], ["N", 0.8805, 0.2548, 0.759], ["Be", 0.8737, 0.2249, 0.8069], ["O", 0.5313, 0.5588, 0.8241], ["N", 0.7902, 0.0032, 0.5322], ["O", 0.62, 0.6128, 0.4523], ["O", 0.1285, 0.127, 0.4571], ["O", 0.024, 0.7767, 0.6414], ["Si", 0.6733, 0.3359, 0.815], ["Si", 0.0332, 0.6044, 0.8352], ["Be", 0.599, 0.1785, 0.9529], ["O", 0.4727, 0.2377, 0.9531], ["N", 0.8075, 0.4993, 0.7432], ["Si", 0.3793, 0.376, 0.5026], ["O", 0.8383, 0.3446, 0.8933], ["O", 0.2853, 0.5171, 0.9572], ["Si", 0.2203, 0.4098, 0.8556], ["Si", 0.6138, 0.6722, 0.8342], ["O", 0.5219, 0.3876, 0.6871], ["O", 0.6931, 0.2363, 0.9258], ["O", 0.6205, 0.3529, 0.5625], ["O", 0.1193, 0.6249, 0.4517], ["Si", 0.8296, 0.4485, 0.5064], ["Be", 0.8527, 0.4403, 0.8608], ["Be", 0.4172, 0.7765, 0.9376], ["N", 0.1645, 0.54, 0.8332], ["O", 0.326, 0.6444, 0.6093], ["Be", 0.6803, 0.9935, 0.4981], ["O", 0.3544, 0.9186, 0.7952], ["O", 0.7711, 0.7951, 0.656], ["N", 0.4055, 0.8544, 0.9834], ["N", 0.7668, 0.3654, 0.6862], ["O", 0.024, 0.7387, 0.8457], ["Be", 0.6224, 0.6164, 0.5018], ["O", 0.6836, 0.7569, 0.57], ["O", 0.3589, 0.678, 0.7924], ["O", 0.9187, 0.4734, 0.4684]]}, "structure_after_r2scan": {"lattice_angstrom": [[11.361, 0.0, 0.0], [0.0, 11.361, 0.0], [0.0, 0.0, 32.727]], "sites_fractional": [["Ge", 0.0168, 0.0139, 0.4399], ["Ge", 0.2195, 0.2267, 0.4314], ["Ge", 0.995, 0.5182, 0.4276], ["Ge", 0.187, 0.7315, 0.4398], ["Ge", 0.5337, 0.0171, 0.4242], ["Ge", 0.7286, 0.2208, 0.4452], ["Ge", 0.5145, 0.4958, 0.4322], ["Ge", 0.7366, 0.731, 0.441], ["Ge", 0.1132, 0.3708, 0.3903], ["Ge", 0.3735, 0.1267, 0.3912], ["Ge", 0.1108, 0.8796, 0.3903], ["Ge", 0.3858, 0.6216, 0.3928], ["Ge", 0.628, 0.3517, 0.3935], ["Ge", 0.8723, 0.1267, 0.3975], ["Ge", 0.6285, 0.8555, 0.3894], ["Ge", 0.8608, 0.6346, 0.3877], ["Ge", 0.9924, 0.245, 0.3475], ["Ge", 0.2521, 0.9961, 0.3482], ["Ge", 0.9947, 0.7477, 0.3458], ["Ge", 0.247, 0.4988, 0.3497], ["Ge", 0.4976, 0.2492, 0.3465], ["Ge", 0.7508, 0.9993, 0.3501], ["Ge", 0.4961, 0.7487, 0.3459], ["Ge", 0.7448, 0.4926, 0.3483], ["Ge", 0.125, 0.125, 0.3037], ["Ge", 0.375, 0.375, 0.3037], ["Ge", 0.125, 0.625, 0.3037], ["Ge", 0.375, 0.875, 0.3037], ["Ge", 0.625, 0.125, 0.3037], ["Ge", 0.875, 0.375, 0.3037], ["Ge", 0.625, 0.625, 0.3037], ["Ge", 0.875, 0.875, 0.3037], ["Ge", 0.0, 0.0, 0.2604], ["Ge", 0.25, 0.25, 0.2604], ["Ge", 0.0, 0.5, 0.2604], ["Ge", 0.25, 0.75, 0.2604], ["Ge", 0.5, 0.0, 0.2604], ["Ge", 0.75, 0.25, 0.2604], ["Ge", 0.5, 0.5, 0.2604], ["Ge", 0.75, 0.75, 0.2604], ["Ge", 0.125, 0.375, 0.217], ["Ge", 0.375, 0.125, 0.217], ["Ge", 0.125, 0.875, 0.217], ["Ge", 0.375, 0.625, 0.217], ["Ge", 0.625, 0.375, 0.217], ["Ge", 0.875, 0.125, 0.217], ["Ge", 0.625, 0.875, 0.217], ["Ge", 0.875, 0.625, 0.217], ["Ge", 0.0, 0.25, 0.1736], ["Ge", 0.25, 0.0, 0.1736], ["Ge", 0.0, 0.75, 0.1736], ["Ge", 0.25, 0.5, 0.1736], ["Ge", 0.5, 0.25, 0.1736], ["Ge", 0.75, 0.0, 0.1736], ["Ge", 0.5, 0.75, 0.1736], ["Ge", 0.75, 0.5, 0.1736], ["Ge", 0.125, 0.125, 0.1302], ["Ge", 0.375, 0.375, 0.1302], ["Ge", 0.125, 0.625, 0.1302], ["Ge", 0.375, 0.875, 0.1302], ["Ge", 0.625, 0.125, 0.1302], ["Ge", 0.875, 0.375, 0.1302], ["Ge", 0.625, 0.625, 0.1302], ["Ge", 0.875, 0.875, 0.1302], ["Ge", 0.001, 0.0067, 0.0838], ["Ge", 0.2456, 0.2425, 0.0851], ["Ge", 0.0108, 0.4907, 0.0879], ["Ge", 0.249, 0.755, 0.0859], ["Ge", 0.5078, 0.9922, 0.087], ["Ge", 0.7467, 0.2535, 0.0824], ["Ge", 0.5051, 0.4983, 0.0885], ["Ge", 0.7576, 0.7432, 0.088], ["Ge", 0.1187, 0.3665, 0.0389], ["Ge", 0.388, 0.125, 0.0443], ["Ge", 0.1481, 0.9011, 0.0407], ["Ge", 0.3724, 0.6148, 0.048], ["Ge", 0.6314, 0.3986, 0.0375], ["Ge", 0.8665, 0.123, 0.0372], ["Ge", 0.6281, 0.8562, 0.0445], ["Ge", 0.8959, 0.6261, 0.0478], ["Ge", 0.9546, 0.2823, 0.9922], ["Ge", 0.3281, 0.9755, 0.9923], ["Ge", 0.034, 0.7485, 0.009], ["Ge", 0.2945, 0.453, 0.0057], ["Ge", 0.4548, 0.2992, 0.0057], ["Ge", 0.7236, 0.9921, 0.9976], ["Ge", 0.497, 0.7297, 0.0006], ["Ge", 0.784, 0.5295, 0.9947], ["N", 0.2121, 0.2734, 0.817], ["O", 0.5188, 0.6955, 0.5087], ["Be", 0.6299, 0.3122, 0.6657], ["O", 0.9452, 0.0173, 0.7531], ["Be", 0.0412, 0.4774, 0.896], ["Si", 0.111, 0.6983, 0.6714], ["O", 0.0172, 0.2365, 0.9473], ["N", 0.833, 0.3849, 0.9722], ["Be", 0.5528, 0.794, 0.5459], ["O", 0.2477, 0.2535, 0.9402], ["Si", 0.072, 0.8715, 0.6018], ["N", 0.7255, 0.5429, 0.5241], ["O", 0.4192, 0.8281, 0.8923], ["Si", 0.6658, 0.9928, 0.5574], ["O", 0.3489, 0.4473, 0.7929], ["O", 0.1128, 0.3435, 0.6794], ["O", 0.0204, 0.4407, 0.6104], ["Be", 0.4353, 0.5487, 0.7765], ["Be", 0.1269, 0.2812, 0.9254], ["Be", 0.4329, 0.0095, 0.7764], ["Si", 0.229, 0.0733, 0.6275], ["Si", 0.5787, 0.9112, 0.7052], ["N", 0.6506, 0.5832, 0.6798], ["O", 0.8885, 0.7946, 0.7593], ["O", 0.6521, 0.4583, 0.9261], ["Be", 0.4041, 0.7767, 0.7984], ["Be", 0.4458, 0.5732, 0.6115], ["O", 0.6584, 0.7953, 0.7233], ["Be", 0.6744, 0.7216, 0.6805], ["O", 0.6039, 0.1228, 0.5586], ["O", 0.1529, 0.6601, 0.9925], ["O", 0.1926, 0.82, 0.5813], ["O", 0.6358, 0.6448, 0.8778], ["N", 0.5159, 0.664, 0.9503], ["Si", 0.5203, 0.521, 0.6869], ["Si", 0.7806, 0.6702, 0.5475], ["Si", 0.7523, 0.9398, 0.8981], ["Be", 0.2828, 0.3349, 0.7771], ["Si", 0.7788, 0.3326, 0.7329], ["O", 0.4174, 0.5788, 0.6593], ["O", 0.4971, 0.2734, 0.4898], ["Be", 0.4314, 0.892, 0.6283], ["Be", 0.7441, 0.7662, 0.7603], ["Be", 0.8747, 0.6884, 0.6353], ["O", 0.6871, 0.9842, 0.6824], ["N", 0.7189, 0.6673, 0.795], ["Be", 0.4393, 0.4306, 0.8342], ["O", 0.9725, 0.1575, 0.8257], ["O", 0.9606, 0.1196, 0.6834], ["Si", 0.2123, 0.9153, 0.8101], ["Si", 0.3555, 0.1762, 0.9263], ["O", 0.6578, 0.9486, 0.6038], ["Si", 0.9008, 0.8918, 0.5235], ["Be", 0.4242, 0.3698, 0.7184], ["O", 0.44, 0.2477, 0.6036], ["O", 0.8794, 0.5786, 0.6631], ["Be", 0.2948, 0.639, 0.6487], ["O", 0.5158, 0.9793, 0.7413], ["O", 0.6546, 0.3053, 0.7595], ["O", 0.9807, 0.8816, 0.5642], ["O", 0.5537, 0.5287, 0.5943], ["O", 0.4178, 0.1188, 0.8051], ["Si", 0.9701, 0.1431, 0.7309], ["Si", 0.9699, 0.9016, 0.7786], ["O", 0.5245, 0.7779, 0.8242], ["Be", 0.4683, 0.1942, 0.8408], ["Si", 0.7441, 0.9224, 0.6422], ["O", 0.1591, 0.564, 0.6558], ["O", 0.3309, 0.0427, 0.9438], ["O", 0.8698, 0.9738, 0.631], ["Si", 0.8322, 0.7797, 0.9417], ["O", 0.3376, 0.9856, 0.6259], ["O", 0.25, 0.3878, 0.6166], ["Be", 0.7979, 0.287, 0.6296], ["N", 0.7531, 0.9119, 0.9513], ["O", 0.1164, 0.3656, 0.8879], ["Si", 0.3111, 0.7473, 0.5713], ["Be", 0.6132, 0.2906, 0.5132], ["O", 0.4673, 0.5036, 0.7328], ["O", 0.1069, 0.1828, 0.7387], ["O", 0.6551, 0.2339, 0.6283], ["N", 0.3424, 0.6969, 0.444], ["O", 0.2306, 0.1485, 0.6699], ["Be", 0.7723, 0.195, 0.8783], ["O", 0.071, 0.5721, 0.9252], ["N", 0.6518, 0.074, 0.4541], ["O", 0.2971, 0.6973, 0.5235], ["O", 0.0496, 0.6876, 0.7144], ["O", 0.1089, 0.8693, 0.7788], ["N", 0.308, 0.3041, 0.7301], ["O", 0.4357, 0.817, 0.5794], ["O", 0.9832, 0.925, 0.4828], ["Si", 0.573, 0.2323, 0.5882], ["Be", 0.9705, 0.6813, 0.75], ["O", 0.899, 0.2011, 0.6151], ["Si", 0.1891, 0.6159, 0.9461], ["Si", 0.797, 0.5424, 0.785], ["Si", 0.3931, 0.6448, 0.4917], ["O", 0.9459, 0.5807, 0.7855], ["Be", 0.2695, 0.5632, 0.8021], ["O", 0.397, 0.1666, 0.8798], ["Be", 0.6519, 0.4601, 0.5766], ["Si", 0.6341, 0.6058, 0.9258], ["O", 0.2648, 0.7159, 0.9226], ["O", 0.1885, 0.0565, 0.8166], ["O", 0.9209, 0.4286, 0.5391], ["Be", 0.9272, 0.8088, 0.8551], ["Si", 0.7502, 0.3534, 0.9292], ["O", 0.9273, 0.9259, 0.8263], ["Si", 0.132, 0.4289, 0.6408], ["O", 0.239, 0.7541, 0.6666], ["O", 0.5374, 0.3132, 0.8318], ["Si", 0.1963, 0.2453, 0.7044], ["O", 0.3443, 0.4185, 0.868], ["O", 0.782, 0.4127, 0.6023], ["O", 0.9477, 0.5074, 0.8622], ["N", 0.8377, 0.8165, 0.8915], ["O", 0.3298, 0.351, 0.5437], ["Be", 0.2909, 0.149, 0.8208], ["N", 0.7615, 0.4337, 0.8182], ["O", 0.275, 0.3195, 0.4691], ["N", 0.4328, 0.4978, 0.4834], ["N", 0.7617, 0.6448, 0.9533], ["O", 0.8639, 0.7509, 0.5172], ["Be", 0.918, 0.0488, 0.847], ["N", 0.74, 0.3087, 0.4909], ["N", 0.0891, 0.0101, 0.6225], ["O", 0.7442, 0.2071, 0.8282], ["O", 0.5085, 0.8545, 0.6664], ["O", 0.8258, 0.0622, 0.8827], ["O", 0.6256, 0.942, 0.8771], ["Si", 0.9022, 0.4722, 0.5862], ["Be", 0.2883, 0.8012, 0.8853], ["Si", 0.9568, 0.0869, 0.6356], ["O", 0.5804, 0.9243, 0.5229], ["O", 0.2327, 0.1706, 0.5894], ["O", 0.958, 0.7893, 0.9647], ["O", 0.8707, 0.6208, 0.5855], ["Be", 0.1062, 0.1738, 0.8137], ["O", 0.6117, 0.0935, 0.9875], ["Be", 0.5253, 0.8574, 0.8667], ["Si", 0.7779, 0.5056, 0.6861], ["Si", 0.3111, 0.2887, 0.5879], ["O", 0.2132, 0.8468, 0.852], ["N", 0.8757, 0.2377, 0.7533], ["Be", 0.8658, 0.2066, 0.8014], ["O", 0.5231, 0.5422, 0.8172], ["N", 0.7867, 0.9862, 0.5261], ["O", 0.6317, 0.5965, 0.4493], ["O", 0.1305, 0.1147, 0.4547], ["O", 0.0207, 0.7618, 0.635], ["Si", 0.6665, 0.32, 0.8092], ["Si", 0.0254, 0.5875, 0.8296], ["Be", 0.5945, 0.1716, 0.9518], ["O", 0.4709, 0.2351, 0.9531], ["N", 0.7994, 0.4842, 0.7377], ["Si", 0.3853, 0.3558, 0.4984], ["O", 0.831, 0.3294, 0.8888], ["O", 0.2773, 0.5053, 0.9558], ["Si", 0.2138, 0.3932, 0.8502], ["Si", 0.6048, 0.6549, 0.8287], ["O", 0.5165, 0.3738, 0.6798], ["O", 0.6883, 0.2224, 0.9233], ["O", 0.607, 0.339, 0.5572], ["O", 0.104, 0.6092, 0.4534], ["Si", 0.819, 0.433, 0.5037], ["Be", 0.8458, 0.4241, 0.8558], ["Be", 0.4074, 0.7608, 0.9334], ["N", 0.1573, 0.5235, 0.8278], ["O", 0.3212, 0.6306, 0.5992], ["Be", 0.6797, 0.9796, 0.4919], ["O", 0.3452, 0.9014, 0.7895], ["O", 0.7661, 0.7797, 0.6492], ["N", 0.3968, 0.8399, 0.9807], ["N", 0.7634, 0.3495, 0.6802], ["O", 0.0138, 0.7213, 0.8408], ["Be", 0.6134, 0.5966, 0.4986], ["O", 0.6741, 0.7468, 0.5631], ["O", 0.3492, 0.6613, 0.7856], ["O", 0.8913, 0.4655, 0.4623]]}, "definitions": "The barrier for holes is the channel's valence edge less the insulator's, and that for electrons is the insulator's conduction edge less the channel's. By our own rule, the glass's valence edge passes over one filled level for every 20 anions, which in oxides usually puts it 0.2 to 0.7 eV under the highest, and with nitrogen can put it further. Its conduction edge passes over up to as many empty levels that are spread over fewer than ten atoms.", "notes_on_the_results": {"why_null": "Most of this design's stacks have no gap, so charge can cross their interfaces and pin the line-up. The mean barriers are left null, as are those of each stack with no gap."}, "run_times": ["r²SCAN and HSE06 on the channel's crystal in our DFT code (8 atoms): 44 s on 16 vCPUs (Intel Xeon).", "melt, quench and vibrations of the glass with PET-MAD, 6 runs (132 atoms): 3,693 to 4,147 s each on 4 vCPUs (AMD EPYC).", "r²SCAN relaxation of the glass in our DFT code, 6 runs (132 atoms): 195 to 330 s each on 16 vCPUs (AMD EPYC, Intel Xeon).", "levels of the glass in our DFT code, once with HSE06 and twice with dielectric-dependent PBE0, 6 runs (132 atoms): 140 to 276 s each on 16 vCPUs (AMD EPYC, Intel Xeon).", "melt and quench of the insulator on the channel with PET-MAD, 10 runs (268 atoms): 1,279 to 1,551 s each on 16 vCPUs (AMD EPYC).", "r²SCAN relaxation of the stack in our DFT code, 10 runs (268 atoms): 266 to 785 s each on 16 vCPUs (AMD EPYC, Intel Xeon)."]}